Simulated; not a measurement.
{"material": "amorphous Ti₅₇Ta₂₃Pb₁₂Si₈ oxide", "family": "optical oxide films and glasses", "design": {"base": "Ti", "second": "Pb", "second_percent": 12, "third": "Si", "third_percent": 8, "fourth": "Ta", "fourth_percent": 23}, "nominal_atomic_percent": {"O": 66.61, "Pb": 4.01, "Si": 2.67, "Ta": 7.68, "Ti": 19.03}, "method": "One cell of this glass, which learned potentials quenched from the melt and DFT then relaxed. One cell's values scatter about the glass's. Springs kept the hot anions from pairing. So fast a quench leaves more disorder than a real glass has, and the composition may really crystallise or unmix. VASP then calculated the cells in r²SCAN+rVV10 at one k-point, without spin. A cell counts as relaxed if no force is over 0.15 eV/Å. A learned potential proposes how the ions follow a strain or a field, and directions in which it slides are pinned. That can leave one cell's modulus a fifth too high. The moduli are Voigt's averages, an upper bound. Neighbours are counted within 1.32 times the cation's usual distance to its three nearest anions, and their means are over the cations. The mean bond length averages each kind of bond's median. The formation energy is from the elements' crystals and molecules, whose runs had their own cutoff and k-meshes, with no correction. The electrons' responses are plain r²SCAN's. The spectrum is of independent electrons on a finer mesh, with the empty bands raised by HSE06's shift. Tauc's line is fitted where α is 30,000 to 200,000 per cm, and no gap is given where it ends well below the cells' lowest transitions. The index is at 633 nm, from ε∞ in a finite field, with that spectrum's dispersion.", "check_against_measurements": {"summary": "Against measurements on dense films and bulk glasses of oxides and oxynitrides, this method's mean error, and its root-mean-square error in a change, were: density 1% low and 5% (45 cases); Young's modulus 18% low and 21% (29 cases); index 1% high and 3% (34 cases); dielectric constant κ 3% low and 37% (76 cases); Tauc gap 13% low and 23% (31 cases, and 1 with no value). Over amorphous materials of all sorts, they were 1% high and 2% for 50 bond lengths, and 1% high and 13% for 53 coordination numbers. No formation energy or thermal conductivity was compared.", "properties": {"density": {"bar": "met", "least_change_taken_as_resolved": "12%"}, "Young's modulus": {"bar": "missed, with an error in a change of 21% (23% among films), against a bar of 11% and 64% for predicting no change", "least_change_taken_as_resolved": "26%"}, "refractive index": {"bar": "missed, with an error in a change of 4.1% among films, against a bar of 3.5% and 19% for predicting no change", "least_change_taken_as_resolved": "7%"}, "dielectric constant κ": {"bar": "missed, with an error in a change of 37% (45% among films), against a bar of 15% and 90% for predicting no change", "least_change_taken_as_resolved": "57%"}, "Tauc gap": {"bar": "missed, with an error in a change of 23%, against a bar of 9% and 39% for predicting no change", "least_change_taken_as_resolved": "26%"}, "mean bond length": {"bar": "missed, with an error in a change of 2.7% among films, against a bar of 2% and 22% for predicting no change", "least_change_taken_as_resolved": "4%"}, "mean coordination number": {"bar": "missed, with an error in a change of 13% (15% among films), against a bar of 10% and 69% for predicting no change", "least_change_taken_as_resolved": "17%"}}}, "atoms_in_the_cell": {"O": 68, "Pb": 4, "Si": 3, "Ta": 8, "Ti": 19}, "density_g_per_cm3": 5.483, "youngs_modulus_gpa": 79.485, "mean_coordination": 5.441, "mean_bond_length_angstrom": 2.019, "formation_energy_ev_per_atom": -3.051, "bulk_modulus_gpa": 60.999, "shear_modulus_gpa": 30.981, "failures": [], "structure_from_the_learned_potential": {"cubic_cell_side_angstrom": 10.995, "positions_angstrom": {"O": [[8.699, 6.782, 7.28], [8.849, 4.197, 1.054], [6.68, 7.029, 4.596], [5.162, 0.778, 5.29], [8.118, 7.609, 9.579], [0.812, 4.592, 0.643], [3.052, 7.136, 2.011], [6.497, 4.479, 5.907], [2.861, 3.327, 10.395], [10.223, 6.355, 10.549], [3.653, 0.538, 9.143], [5.789, 8.0, 1.46], [2.469, 9.725, 6.01], [6.821, 0.427, 8.195], [1.164, 8.684, 4.232], [6.572, 2.927, 1.259], [3.317, 8.277, 8.527], [8.496, 1.318, 1.738], [9.379, 4.157, 6.036], [10.915, 8.216, 8.687], [10.93, 4.67, 2.897], [6.508, 2.739, 3.817], [1.983, 5.896, 9.492], [1.759, 8.628, 10.864], [10.019, 10.885, 9.593], [4.161, 7.698, 5.772], [4.707, 10.36, 7.379], [4.73, 5.785, 3.676], [1.094, 4.023, 5.748], [2.667, 4.5, 2.501], [5.148, 9.296, 3.754], [1.506, 10.403, 8.562], [5.914, 8.761, 8.985], [7.075, 10.472, 10.706], [0.211, 7.167, 1.929], [7.557, 1.832, 6.252], [5.473, 1.415, 10.433], [3.751, 3.023, 4.827], [9.997, 2.057, 7.677], [7.737, 4.991, 3.317], [10.927, 10.233, 6.173], [8.063, 4.845, 9.413], [7.756, 8.551, 3.014], [1.08, 2.368, 2.205], [3.759, 5.147, 6.392], [5.508, 4.117, 9.956], [2.382, 1.444, 6.535], [1.984, 0.532, 0.343], [6.556, 9.112, 6.423], [10.656, 4.928, 8.377], [1.597, 3.392, 8.07], [9.021, 2.633, 3.926], [8.69, 6.785, 1.652], [5.921, 6.844, 7.322], [3.614, 1.316, 2.67], [8.793, 9.521, 7.675], [5.943, 0.2, 2.005], [7.583, 10.645, 4.807], [8.007, 2.241, 10.218], [3.016, 9.812, 2.26], [4.301, 9.812, 10.933], [1.489, 7.104, 6.906], [2.207, 6.292, 4.317], [4.21, 2.906, 7.814], [6.472, 5.63, 0.92], [1.281, 0.361, 4.132], [0.544, 10.098, 1.954], [0.016, 2.677, 10.177]], "Pb": [[9.402, 0.392, 3.646], [4.933, 6.823, 10.628], [8.899, 8.913, 0.225], [10.641, 5.787, 4.793]], "Si": [[1.132, 10.085, 5.106], [1.179, 3.981, 2.109], [3.222, 5.912, 3.089]], "Ta": [[4.912, 9.653, 1.9], [9.649, 1.719, 9.471], [1.909, 0.664, 2.303], [2.886, 3.437, 6.473], [5.387, 5.902, 5.684], [1.486, 8.455, 1.772], [5.595, 10.709, 9.378], [7.076, 6.634, 2.566]], "Ti": [[2.35, 7.699, 5.487], [1.653, 7.461, 8.76], [6.769, 8.97, 4.464], [4.386, 2.739, 9.591], [7.131, 4.163, 10.847], [7.024, 1.128, 0.701], [10.823, 3.65, 7.111], [1.354, 4.103, 9.794], [8.015, 3.263, 2.487], [2.867, 0.037, 7.393], [6.569, 0.231, 6.315], [4.811, 8.452, 7.41], [7.837, 3.279, 5.328], [2.536, 10.326, 10.215], [9.236, 6.085, 8.954], [4.88, 1.924, 3.945], [7.629, 8.099, 7.837], [10.147, 5.661, 1.166], [10.511, 9.841, 8.007]]}}, "structure_relaxed_by_dft": {"cubic_cell_side_angstrom": 10.969, "positions_angstrom": {"O": [[8.714, 6.775, 7.241], [8.837, 4.196, 1.035], [6.655, 7.008, 4.567], [5.153, 0.766, 5.278], [8.142, 7.627, 9.541], [0.814, 4.588, 0.64], [3.038, 7.1, 2.012], [6.483, 4.456, 5.886], [2.844, 3.311, 10.365], [10.261, 6.358, 10.507], [3.65, 0.522, 9.123], [5.764, 7.975, 1.465], [2.472, 9.689, 5.994], [6.813, 0.438, 8.192], [1.196, 8.663, 4.184], [6.569, 2.934, 1.271], [3.283, 8.279, 8.52], [8.508, 1.33, 1.697], [9.364, 4.156, 6.013], [10.869, 8.213, 8.664], [10.866, 4.66, 2.882], [6.525, 2.732, 3.802], [2.004, 5.878, 9.459], [1.728, 8.615, 10.873], [9.979, 10.856, 9.574], [4.147, 7.671, 5.771], [4.704, 10.324, 7.37], [4.698, 5.735, 3.696], [1.095, 4.006, 5.725], [2.64, 4.462, 2.512], [5.136, 9.276, 3.759], [1.498, 10.377, 8.532], [5.9, 8.729, 8.968], [7.061, 10.452, 10.701], [0.175, 7.156, 1.964], [7.565, 1.821, 6.241], [5.453, 1.413, 10.426], [3.777, 3.032, 4.819], [9.977, 2.038, 7.653], [7.769, 4.994, 3.306], [10.903, 10.181, 6.13], [8.069, 4.875, 9.392], [7.759, 8.533, 2.998], [1.037, 2.35, 2.191], [3.746, 5.134, 6.419], [5.489, 4.139, 9.937], [2.381, 1.429, 6.483], [1.964, 0.53, 0.322], [6.52, 9.087, 6.408], [10.653, 4.925, 8.352], [1.587, 3.357, 8.051], [9.02, 2.61, 3.922], [8.649, 6.789, 1.555], [5.924, 6.825, 7.305], [3.617, 1.321, 2.665], [8.76, 9.521, 7.609], [5.94, 0.215, 2.034], [7.584, 10.605, 4.817], [7.952, 2.282, 10.175], [3.008, 9.791, 2.262], [4.295, 9.797, 10.912], [1.442, 7.082, 6.891], [2.179, 6.266, 4.323], [4.198, 2.872, 7.804], [6.434, 5.598, 0.938], [1.299, 0.373, 4.123], [0.532, 10.091, 1.961], [10.96, 2.683, 10.154]], "Pb": [[9.402, 0.365, 3.627], [4.842, 6.717, 10.633], [8.916, 8.936, 0.245], [10.548, 5.821, 4.778]], "Si": [[1.149, 10.061, 5.079], [1.148, 3.963, 2.11], [3.194, 5.876, 3.097]], "Ta": [[4.904, 9.633, 1.9], [9.601, 1.719, 9.446], [1.906, 0.667, 2.282], [2.871, 3.421, 6.46], [5.366, 5.878, 5.667], [1.467, 8.436, 1.823], [5.579, 10.673, 9.367], [7.074, 6.621, 2.541]], "Ti": [[2.342, 7.666, 5.489], [1.63, 7.447, 8.742], [6.768, 8.945, 4.452], [4.379, 2.743, 9.583], [7.135, 4.144, 10.794], [6.984, 1.134, 0.723], [10.803, 3.639, 7.087], [1.333, 4.1, 9.769], [8.032, 3.244, 2.474], [2.871, 0.042, 7.379], [6.56, 0.227, 6.314], [4.806, 8.423, 7.405], [7.826, 3.264, 5.315], [2.517, 10.27, 10.191], [9.254, 6.108, 8.93], [4.884, 1.929, 3.939], [7.624, 8.077, 7.805], [10.12, 5.665, 1.156], [10.474, 9.839, 7.972]]}}, "run_times": ["melt and quench on the learned potential PET-MAD-S 1.6 (with VASP's single points, to correct its pressure), 6 runs (99 to 102 atoms): 5,918 to 7,634 s each on 4 vCPUs (AMD EPYC).", "r²SCAN+rVV10 relaxation in VASP, 6 runs (99 to 102 atoms): 452 to 2,111 s each on 16 vCPUs (AMD EPYC, Intel Xeon).", "r²SCAN response to a field in VASP, 4 runs (99 to 102 atoms): 1,191 to 3,037 s each on 16 vCPUs (AMD EPYC, Intel Xeon).", "r²SCAN response to a field in VASP (again, by damped steps, as the Born charges had missed their sum rule), 2 runs (102 atoms): 2,224 to 5,489 s each on 16 vCPUs (AMD EPYC, Intel Xeon).", "r²SCAN+rVV10 force constants in VASP, 4 runs (99 to 102 atoms): 620 to 1,097 s each on 16 vCPUs (AMD EPYC, Intel Xeon).", "r²SCAN+rVV10 elastic constants in VASP, 6 runs (99 to 102 atoms): 1,059 to 3,491 s each on 16 vCPUs (AMD EPYC, Intel Xeon).", "HSE06 levels in VASP, 4 runs (99 to 102 atoms): 247 to 363 s each on 16 vCPUs (AMD EPYC, Intel Xeon).", "r²SCAN optical spectrum in VASP, 4 runs (99 to 102 atoms): 659 to 846 s each on 16 vCPUs (AMD EPYC, Intel Xeon)."]}